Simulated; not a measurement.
{"material": "amorphous Mg₀.₆Hf₀.₄O₁.₄ on 4H-SiC", "family": "amorphous insulators on GaN and silicon carbide", "design": {"channel": "4H-SiC", "host": "Mg", "guest": "Hf", "share": 0.4, "nitrogen": 0}, "what": "one periodic stack of amorphous Mg₀.₆Hf₀.₄O₁.₄ and 4H-SiC(0001), with two interfaces", "formula": "Hf18Mg27C120H24O75Si120", "method": "Quenched from the melt with the learned potential PET-MAD, and partly relaxed in r²SCAN with the channel's inner planes held. The barriers use this stack's line-up, HSE06 edges for the channel, and dielectric-dependent PBE0 edges for the vibrating glass. The channel is two mirrored halves, whose backs are capped with hydrogen and face each other across a gap.", "check_against_measurements": {"summary": "Barriers for holes were compared with 18 photoemission values from three groups, mostly of simple oxides on GaN. A change of insulator within one group's values was 0.63 eV off, against 1.03 eV for predicting no change, but among the metal oxides alone it was hardly better than predicting no change. Barriers for electrons failed the same check (1.6 eV off, no better than no change), and oxynitrides, the interface's own dipole and the other properties are unchecked.", "properties": {"barrier for holes": {"bar": "missed, with an error in a change of 0.63 eV, where 0.5 was allowed and predicting no change gives 1.03", "least_change_taken_as_resolved": "0.65 eV"}}, "failed": {"barrier for electrons": "an error in a change of 1.63 eV, against a bar of 0.50 and 1.60 for predicting no change"}}, "caveats": ["The hybrid's gaps of these glasses can miss those of real films by about 2 eV either way. Silica's is 9.9 eV against a measured 8.9 (Afanas'ev and Stesmans, 2000), and MgO's barriers on GaN are 2.3 eV for holes and 0.1 for electrons, against a measured 1.2 and 2.8 (Supardan and colleagues, 2019)."], "why_null": "On GaN, this method put the conduction edge about 3 eV too low for MgO, and 1.5 eV too high for an oxide of Al and Ti, so it gives no barrier for electrons for insulators like those.", "caution": "Some of these results are doubtful; see the notes after them.", "quench_ps": 13.8, "barriers_ev": {"electrons": null, "holes": 2.731}, "r2scan_gap_at_one_k_point_ev": 2.977, "largest_force_left_ev_angstrom": 0.079, "structure_from_learned_potential": {"lattice_angstrom": [[9.228, 5.328, 0.0], [-9.228, 5.328, 0.0], [0.0, 0.0, 45.914]], "sites_fractional": [["Si", 0.0082, 0.5063, 0.5969], ["Si", 0.1719, 0.84, 0.5976], ["Si", 0.0074, 0.0062, 0.5965], ["Si", 0.1748, 0.3398, 0.5974], ["Si", 0.3378, 0.6714, 0.5957], ["Si", 0.337, 0.1709, 0.5972], ["Si", 0.5068, 0.5093, 0.5966], ["Si", 0.6761, 0.8423, 0.5947], ["Si", 0.505, 0.0059, 0.5988], ["Si", 0.6722, 0.3366, 0.5974], ["Si", 0.8418, 0.6725, 0.5985], ["Si", 0.8376, 0.1753, 0.5965], ["C", 0.1717, 0.6724, 0.5834], ["C", 0.3382, 0.0052, 0.5837], ["C", 0.1727, 0.173, 0.5833], ["C", 0.3389, 0.5053, 0.5827], ["C", 0.5049, 0.8385, 0.5836], ["C", 0.5051, 0.3392, 0.5843], ["C", 0.6744, 0.6728, 0.5833], ["C", 0.8409, 0.009, 0.5829], ["C", 0.67, 0.1709, 0.5831], ["C", 0.8391, 0.5038, 0.584], ["C", 0.0044, 0.8378, 0.5833], ["C", 0.0072, 0.3395, 0.5836], ["Si", 0.1671, 0.6676, 0.542], ["Si", 0.3341, 0.001, 0.5425], ["Si", 0.1677, 0.1676, 0.5421], ["Si", 0.3341, 0.5006, 0.5418], ["Si", 0.5005, 0.8344, 0.5421], ["Si", 0.5007, 0.334, 0.5424], ["Si", 0.6682, 0.6674, 0.542], ["Si", 0.8347, 0.0017, 0.5418], ["Si", 0.6667, 0.1673, 0.5422], ["Si", 0.8343, 0.5005, 0.5424], ["Si", 0.0005, 0.8338, 0.5423], ["Si", 0.0011, 0.3344, 0.5422], ["C", 0.1667, 0.5, 0.5284], ["C", 0.3333, 0.8333, 0.5284], ["C", 0.1667, 1.0, 0.5284], ["C", 0.3333, 0.3333, 0.5284], ["C", 0.5, 0.6667, 0.5284], ["C", 0.5, 0.1667, 0.5284], ["C", 0.6667, 0.5, 0.5284], ["C", 0.8333, 0.8333, 0.5284], ["C", 0.6667, 1.0, 0.5284], ["C", 0.8333, 0.3333, 0.5284], ["C", 0.0, 0.6667, 0.5284], ["C", 0.0, 0.1667, 0.5284], ["Si", 0.1667, 0.5, 0.4872], ["Si", 0.3333, 0.8333, 0.4872], ["Si", 0.1667, 1.0, 0.4872], ["Si", 0.3333, 0.3333, 0.4872], ["Si", 0.5, 0.6667, 0.4872], ["Si", 0.5, 0.1667, 0.4872], ["Si", 0.6667, 0.5, 0.4872], ["Si", 0.8333, 0.8333, 0.4872], ["Si", 0.6667, 1.0, 0.4872], ["Si", 0.8333, 0.3333, 0.4872], ["Si", 0.0, 0.6667, 0.4872], ["Si", 0.0, 0.1667, 0.4872], ["C", 0.1667, 0.6667, 0.4734], ["C", 0.3333, 0.0, 0.4734], ["C", 0.1667, 0.1667, 0.4734], ["C", 0.3333, 0.5, 0.4734], ["C", 0.5, 0.8333, 0.4734], ["C", 0.5, 0.3333, 0.4734], ["C", 0.6667, 0.6667, 0.4734], ["C", 0.8333, 0.0, 0.4734], ["C", 0.6667, 0.1667, 0.4734], ["C", 0.8333, 0.5, 0.4734], ["C", 0.0, 0.8333, 0.4734], ["C", 0.0, 0.3333, 0.4734], ["Si", 0.1667, 0.6667, 0.4323], ["Si", 0.3333, 0.0, 0.4323], ["Si", 0.1667, 0.1667, 0.4323], ["Si", 0.3333, 0.5, 0.4323], ["Si", 0.5, 0.8333, 0.4323], ["Si", 0.5, 0.3333, 0.4323], ["Si", 0.6667, 0.6667, 0.4323], ["Si", 0.8333, 0.0, 0.4323], ["Si", 0.6667, 0.1667, 0.4323], ["Si", 0.8333, 0.5, 0.4323], ["Si", 0.0, 0.8333, 0.4323], ["Si", 0.0, 0.3333, 0.4323], ["C", 1.0, 0.5, 0.4187], ["C", 0.1667, 0.8333, 0.4187], ["C", 0.0, 0.0, 0.4187], ["C", 0.1667, 0.3333, 0.4187], ["C", 0.3333, 0.6667, 0.4187], ["C", 0.3333, 0.1667, 0.4187], ["C", 0.5, 0.5, 0.4187], ["C", 0.6667, 0.8333, 0.4187], ["C", 0.5, 1.0, 0.4187], ["C", 0.6667, 0.3333, 0.4187], ["C", 0.8333, 0.6667, 0.4187], ["C", 0.8333, 0.1667, 0.4187], ["Si", 1.0, 0.5, 0.3775], ["Si", 0.1667, 0.8333, 0.3775], ["Si", 0.0, 0.0, 0.3775], ["Si", 0.1667, 0.3333, 0.3775], ["Si", 0.3333, 0.6667, 0.3775], ["Si", 0.3333, 0.1667, 0.3775], ["Si", 0.5, 0.5, 0.3775], ["Si", 0.6667, 0.8333, 0.3775], ["Si", 0.5, 1.0, 0.3775], ["Si", 0.6667, 0.3333, 0.3775], ["Si", 0.8333, 0.6667, 0.3775], ["Si", 0.8333, 0.1667, 0.3775], ["C", 0.1667, 0.6667, 0.3638], ["C", 0.3333, 0.0, 0.3638], ["C", 0.1667, 0.1667, 0.3638], ["C", 0.3333, 0.5, 0.3638], ["C", 0.5, 0.8333, 0.3638], ["C", 0.5, 0.3333, 0.3638], ["C", 0.6667, 0.6667, 0.3638], ["C", 0.8333, 0.0, 0.3638], ["C", 0.6667, 0.1667, 0.3638], ["C", 0.8333, 0.5, 0.3638], ["C", 0.0, 0.8333, 0.3638], ["C", 0.0, 0.3333, 0.3638], ["H", 0.1667, 0.6667, 0.3405], ["H", 0.3333, 0.0, 0.3405], ["H", 0.1667, 0.1667, 0.3405], ["H", 0.3333, 0.5, 0.3405], ["H", 0.5, 0.8333, 0.3405], ["H", 0.5, 0.3333, 0.3405], ["H", 0.6667, 0.6667, 0.3405], ["H", 0.8333, 0.0, 0.3405], ["H", 0.6667, 0.1667, 0.3405], ["H", 0.8333, 0.5, 0.3405], ["H", 0.0, 0.8333, 0.3405], ["H", 0.0, 0.3333, 0.3405], ["Si", 0.9959, 0.5015, 0.9995], ["Si", 0.1598, 0.8345, 1.0], ["Si", 0.9944, 0.0015, 0.0003], ["Si", 0.1602, 0.3324, 0.0012], ["Si", 0.328, 0.6682, 0.001], ["Si", 0.3273, 0.1683, 0.9986], ["Si", 0.493, 0.4993, 0.9989], ["Si", 0.6612, 0.8325, 0.9994], ["Si", 0.495, 0.0024, 0.0008], ["Si", 0.6648, 0.3345, 0.9988], ["Si", 0.8276, 0.665, 1.0], ["Si", 0.8292, 0.1669, 1.0], ["C", 0.1626, 0.6686, 0.0134], ["C", 0.3279, 0.0015, 0.0133], ["C", 0.1621, 0.1666, 0.0139], ["C", 0.3291, 0.5009, 0.0136], ["C", 0.4963, 0.8346, 0.0136], ["C", 0.4964, 0.3343, 0.0121], ["C", 0.6611, 0.6652, 0.0127], ["C", 0.8275, 0.9982, 0.0136], ["C", 0.6621, 0.1679, 0.0135], ["C", 0.8296, 0.5006, 0.0137], ["C", 0.9933, 0.8329, 0.0136], ["C", 0.9962, 0.3352, 0.0138], ["Si", 0.1659, 0.667, 0.0548], ["Si", 0.3324, 0.0005, 0.0546], ["Si", 0.1659, 0.1664, 0.0549], ["Si", 0.3329, 0.5002, 0.0549], ["Si", 0.4997, 0.8338, 0.0549], ["Si", 0.4995, 0.3335, 0.0541], ["Si", 0.6658, 0.6662, 0.0545], ["Si", 0.8322, 0.9994, 0.0547], ["Si", 0.6659, 0.1672, 0.0546], ["Si", 0.8326, 0.5, 0.0547], ["Si", 0.9987, 0.8331, 0.0548], ["Si", 0.9993, 0.3338, 0.0548], ["C", 0.1667, 0.5, 0.0684], ["C", 0.3333, 0.8333, 0.0684], ["C", 0.1667, 1.0, 0.0684], ["C", 0.3333, 0.3333, 0.0684], ["C", 0.5, 0.6667, 0.0684], ["C", 0.5, 0.1667, 0.0684], ["C", 0.6667, 0.5, 0.0684], ["C", 0.8333, 0.8333, 0.0684], ["C", 0.6667, 1.0, 0.0684], ["C", 0.8333, 0.3333, 0.0684], ["C", 0.0, 0.6667, 0.0684], ["C", 0.0, 0.1667, 0.0684], ["Si", 0.1667, 0.5, 0.1097], ["Si", 0.3333, 0.8333, 0.1097], ["Si", 0.1667, 1.0, 0.1097], ["Si", 0.3333, 0.3333, 0.1097], ["Si", 0.5, 0.6667, 0.1097], ["Si", 0.5, 0.1667, 0.1097], ["Si", 0.6667, 0.5, 0.1097], ["Si", 0.8333, 0.8333, 0.1097], ["Si", 0.6667, 1.0, 0.1097], ["Si", 0.8333, 0.3333, 0.1097], ["Si", 0.0, 0.6667, 0.1097], ["Si", 0.0, 0.1667, 0.1097], ["C", 0.1667, 0.6667, 0.1234], ["C", 0.3333, 0.0, 0.1234], ["C", 0.1667, 0.1667, 0.1234], ["C", 0.3333, 0.5, 0.1234], ["C", 0.5, 0.8333, 0.1234], ["C", 0.5, 0.3333, 0.1234], ["C", 0.6667, 0.6667, 0.1234], ["C", 0.8333, 0.0, 0.1234], ["C", 0.6667, 0.1667, 0.1234], ["C", 0.8333, 0.5, 0.1234], ["C", 0.0, 0.8333, 0.1234], ["C", 0.0, 0.3333, 0.1234], ["Si", 0.1667, 0.6667, 0.1645], ["Si", 0.3333, 0.0, 0.1645], ["Si", 0.1667, 0.1667, 0.1645], ["Si", 0.3333, 0.5, 0.1645], ["Si", 0.5, 0.8333, 0.1645], ["Si", 0.5, 0.3333, 0.1645], ["Si", 0.6667, 0.6667, 0.1645], ["Si", 0.8333, 0.0, 0.1645], ["Si", 0.6667, 0.1667, 0.1645], ["Si", 0.8333, 0.5, 0.1645], ["Si", 0.0, 0.8333, 0.1645], ["Si", 0.0, 0.3333, 0.1645], ["C", 1.0, 0.5, 0.1781], ["C", 0.1667, 0.8333, 0.1781], ["C", 0.0, 0.0, 0.1781], ["C", 0.1667, 0.3333, 0.1781], ["C", 0.3333, 0.6667, 0.1781], ["C", 0.3333, 0.1667, 0.1781], ["C", 0.5, 0.5, 0.1781], ["C", 0.6667, 0.8333, 0.1781], ["C", 0.5, 1.0, 0.1781], ["C", 0.6667, 0.3333, 0.1781], ["C", 0.8333, 0.6667, 0.1781], ["C", 0.8333, 0.1667, 0.1781], ["Si", 1.0, 0.5, 0.2194], ["Si", 0.1667, 0.8333, 0.2194], ["Si", 0.0, 0.0, 0.2194], ["Si", 0.1667, 0.3333, 0.2194], ["Si", 0.3333, 0.6667, 0.2194], ["Si", 0.3333, 0.1667, 0.2194], ["Si", 0.5, 0.5, 0.2194], ["Si", 0.6667, 0.8333, 0.2194], ["Si", 0.5, 1.0, 0.2194], ["Si", 0.6667, 0.3333, 0.2194], ["Si", 0.8333, 0.6667, 0.2194], ["Si", 0.8333, 0.1667, 0.2194], ["C", 0.1667, 0.6667, 0.2331], ["C", 0.3333, 0.0, 0.2331], ["C", 0.1667, 0.1667, 0.2331], ["C", 0.3333, 0.5, 0.2331], ["C", 0.5, 0.8333, 0.2331], ["C", 0.5, 0.3333, 0.2331], ["C", 0.6667, 0.6667, 0.2331], ["C", 0.8333, 0.0, 0.2331], ["C", 0.6667, 0.1667, 0.2331], ["C", 0.8333, 0.5, 0.2331], ["C", 0.0, 0.8333, 0.2331], ["C", 0.0, 0.3333, 0.2331], ["H", 0.1667, 0.6667, 0.2564], ["H", 0.3333, 0.0, 0.2564], ["H", 0.1667, 0.1667, 0.2564], ["H", 0.3333, 0.5, 0.2564], ["H", 0.5, 0.8333, 0.2564], ["H", 0.5, 0.3333, 0.2564], ["H", 0.6667, 0.6667, 0.2564], ["H", 0.8333, 0.0, 0.2564], ["H", 0.6667, 0.1667, 0.2564], ["H", 0.8333, 0.5, 0.2564], ["H", 0.0, 0.8333, 0.2564], ["H", 0.0, 0.3333, 0.2564], ["O", 0.8456, 0.6643, 0.6339], ["O", 0.0206, 0.3279, 0.6833], ["O", 0.1488, 0.8421, 0.9643], ["O", 0.517, 0.3515, 0.6783], ["O", 0.8441, 0.497, 0.6807], ["O", 0.187, 0.5652, 0.8991], ["O", 0.4765, 0.6624, 0.9158], ["O", 0.8304, 0.1653, 0.9658], ["O", 0.3372, 0.8673, 0.9148], ["Mg", 0.1594, 0.3476, 0.8223], ["Hf", 0.31, 0.4968, 0.9391], ["O", 0.012, 0.0141, 0.6321], ["Mg", 0.18, 0.6405, 0.7303], ["O", 0.0162, 0.7268, 0.8576], ["O", 0.0104, 0.1818, 0.7965], ["Hf", 0.8344, 0.4794, 0.9356], ["O", 0.3166, 0.1653, 0.9632], ["Hf", 0.7701, 0.9621, 0.88], ["Mg", 0.85, 0.3451, 0.6548], ["O", 0.4817, 0.994, 0.9646], ["O", 0.3717, 0.652, 0.7431], ["O", 0.3176, 0.7714, 0.8554], ["Hf", 0.1619, 0.1381, 0.7768], ["Mg", 0.6827, 0.1815, 0.7547], ["Hf", 0.99, 0.335, 0.7683], ["O", 0.549, 0.984, 0.7435], ["O", 0.8397, 0.1832, 0.6322], ["O", 0.6683, 0.8066, 0.7415], ["O", 0.3147, 0.5048, 0.8446], ["Mg", 0.4587, 0.4702, 0.8256], ["O", 0.9841, 0.6785, 0.9125], ["Hf", 0.8187, 0.6697, 0.8775], ["O", 0.857, 0.7844, 0.7968], ["Mg", 0.1636, 0.002, 0.655], ["Mg", 0.1667, 0.9592, 0.7191], ["O", 0.3109, 0.323, 0.7988], ["O", 0.1673, 0.3335, 0.9653], ["O", 0.0204, 0.5088, 0.6337], ["Mg", 0.2934, 0.9409, 0.7747], ["O", 0.1671, 0.9833, 0.8001], ["O", 0.7033, 0.5248, 0.9089], ["O", 0.1743, 0.6558, 0.6873], ["Hf", 0.0352, 0.1833, 0.7109], ["O", 0.6388, 0.3121, 0.7327], ["O", 0.7117, 0.0707, 0.8535], ["Mg", 0.3969, 0.9004, 0.7084], ["O", 0.3662, 0.5346, 0.6817], ["O", 0.3826, 0.8451, 0.7986], ["O", 0.48, 0.5051, 0.9623], ["Mg", 0.4941, 0.164, 0.6553], ["O", 0.5121, 0.5244, 0.6327], ["Hf", 0.0453, 0.3433, 0.889], ["O", 0.8661, 0.8714, 0.8524], ["O", 0.3275, 0.6679, 0.9643], ["Mg", 0.2754, 0.6465, 0.8198], ["O", 0.2354, 0.8374, 0.738], ["Mg", 0.155, 0.1689, 0.938], ["Mg", 0.8551, 0.8262, 0.7568], ["Hf", 0.5215, 0.8235, 0.7717], ["O", 0.3141, 0.1211, 0.7508], ["O", 0.1669, 0.8417, 0.6328], ["O", 0.0017, 0.3073, 0.8482], ["O", 0.5067, 0.6396, 0.7962], ["Mg", 0.8578, 0.8103, 0.6941], ["O", 0.0234, 0.0089, 0.7415], ["Mg", 0.6507, 0.6532, 0.9369], ["O", 0.6791, 0.346, 0.9632], ["O", 0.9908, 0.5095, 0.9643], ["O", 0.6429, 0.8183, 0.9635], ["O", 0.8031, 0.2647, 0.7888], ["Hf", 0.6964, 0.7641, 0.8214], ["O", 0.1562, 0.9996, 0.9164], ["Hf", 0.8212, 0.4961, 0.7227], ["O", 0.6872, 0.8552, 0.631], ["Mg", 0.856, 0.0285, 0.6491], ["O", 0.8236, 0.6642, 0.963], ["O", 0.8152, 0.8096, 0.9087], ["O", 0.6469, 0.9779, 0.9117], ["Mg", 0.6789, 0.5115, 0.6565], ["O", 0.2208, 0.198, 0.6939], ["Hf", 0.4311, 0.2551, 0.7163], ["O", 0.3389, 0.6648, 0.6323], ["Hf", 0.1756, 0.5047, 0.663], ["O", 0.0505, 0.8602, 0.685], ["Hf", 0.1768, 0.7413, 0.8878], ["O", 0.6566, 0.6724, 0.6815], ["O", 0.4604, 0.4462, 0.7365], ["Hf", 0.4933, 0.8467, 0.9379], ["O", 0.8789, 0.3552, 0.9094], ["Mg", 0.3166, 0.0051, 0.942], ["O", 0.6748, 0.3341, 0.6337], ["O", 0.676, 0.9313, 0.802], ["Hf", 0.5227, 0.7195, 0.656], ["Hf", 0.9924, 0.8493, 0.9371], ["O", 0.3886, 0.0668, 0.6936], ["O", 0.9858, 0.4945, 0.7425], ["Mg", 0.7051, 0.9798, 0.717], ["Mg", 0.8377, 0.1617, 0.8208], ["O", 0.8629, 0.0021, 0.6908], ["Mg", 0.3476, 0.344, 0.6576], ["O", 0.8564, 0.1785, 0.7352], ["O", 0.9347, 0.1334, 0.902], ["O", 0.9966, 0.0033, 0.9642], ["Mg", 0.3322, 0.4728, 0.7683], ["O", 0.5285, 0.8328, 0.6915], ["O", 0.1503, 0.3066, 0.7465], ["O", 0.1642, 0.4904, 0.7913], ["O", 0.6609, 0.5802, 0.8447], ["O", 0.8256, 0.6776, 0.7288], ["Mg", 0.0268, 0.6931, 0.6605], ["Mg", 0.7956, 0.1611, 0.9273], ["Mg", 0.3988, 0.6453, 0.8753], ["O", 0.508, 0.0126, 0.6338], ["O", 0.1938, 0.3561, 0.6331], ["O", 0.5866, 0.7901, 0.8578], ["Mg", 0.0143, 0.8539, 0.8259], ["Hf", 0.5194, 0.629, 0.717], ["O", 0.2193, 0.3396, 0.9095], ["Mg", 0.5199, 0.9181, 0.8382], ["O", 0.3329, 0.1717, 0.6336]]}, "structure_after_r2scan": {"lattice_angstrom": [[9.228, 5.328, 0.0], [-9.228, 5.328, 0.0], [0.0, 0.0, 45.914]], "sites_fractional": [["Si", 0.0074, 0.5022, 0.5967], ["Si", 0.1713, 0.8363, 0.5975], ["Si", 0.006, 0.0019, 0.5965], ["Si", 0.1738, 0.3351, 0.5971], ["Si", 0.337, 0.6673, 0.596], ["Si", 0.3356, 0.1662, 0.597], ["Si", 0.5054, 0.5043, 0.5964], ["Si", 0.6741, 0.8377, 0.5949], ["Si", 0.5041, 0.0018, 0.5986], ["Si", 0.6706, 0.3325, 0.597], ["Si", 0.8408, 0.6684, 0.5986], ["Si", 0.8363, 0.1705, 0.5965], ["C", 0.1713, 0.669, 0.5835], ["C", 0.3376, 0.0016, 0.5835], ["C", 0.1714, 0.1687, 0.5831], ["C", 0.338, 0.5018, 0.5827], ["C", 0.5038, 0.8347, 0.5836], ["C", 0.5036, 0.3351, 0.5842], ["C", 0.6734, 0.6692, 0.5835], ["C", 0.8392, 0.0045, 0.583], ["C", 0.6693, 0.1674, 0.583], ["C", 0.8383, 0.5004, 0.584], ["C", 0.0035, 0.8343, 0.5833], ["C", 0.006, 0.3354, 0.5836], ["Si", 0.1672, 0.6671, 0.5421], ["Si", 0.334, 0.0003, 0.5424], ["Si", 0.1675, 0.1668, 0.5421], ["Si", 0.334, 0.5001, 0.5419], ["Si", 0.5002, 0.8337, 0.5422], ["Si", 0.5004, 0.3333, 0.5424], ["Si", 0.6681, 0.6669, 0.5421], ["Si", 0.8344, 0.0009, 0.5418], ["Si", 0.6667, 0.1666, 0.5422], ["Si", 0.8343, 0.5, 0.5424], ["Si", 0.0003, 0.8332, 0.5423], ["Si", 0.0009, 0.3336, 0.5422], ["C", 0.1667, 0.5, 0.5284], ["C", 0.3333, 0.8333, 0.5284], ["C", 0.1667, 1.0, 0.5284], ["C", 0.3333, 0.3333, 0.5284], ["C", 0.5, 0.6667, 0.5284], ["C", 0.5, 0.1667, 0.5284], ["C", 0.6667, 0.5, 0.5284], ["C", 0.8333, 0.8333, 0.5284], ["C", 0.6667, 1.0, 0.5284], ["C", 0.8333, 0.3333, 0.5284], ["C", 0.0, 0.6667, 0.5284], ["C", 0.0, 0.1667, 0.5284], ["Si", 0.1667, 0.5, 0.4872], ["Si", 0.3333, 0.8333, 0.4872], ["Si", 0.1667, 1.0, 0.4872], ["Si", 0.3333, 0.3333, 0.4872], ["Si", 0.5, 0.6667, 0.4872], ["Si", 0.5, 0.1667, 0.4872], ["Si", 0.6667, 0.5, 0.4872], ["Si", 0.8333, 0.8333, 0.4872], ["Si", 0.6667, 1.0, 0.4872], ["Si", 0.8333, 0.3333, 0.4872], ["Si", 0.0, 0.6667, 0.4872], ["Si", 0.0, 0.1667, 0.4872], ["C", 0.1667, 0.6667, 0.4734], ["C", 0.3333, 0.0, 0.4734], ["C", 0.1667, 0.1667, 0.4734], ["C", 0.3333, 0.5, 0.4734], ["C", 0.5, 0.8333, 0.4734], ["C", 0.5, 0.3333, 0.4734], ["C", 0.6667, 0.6667, 0.4734], ["C", 0.8333, 0.0, 0.4734], ["C", 0.6667, 0.1667, 0.4734], ["C", 0.8333, 0.5, 0.4734], ["C", 0.0, 0.8333, 0.4734], ["C", 0.0, 0.3333, 0.4734], ["Si", 0.1667, 0.6667, 0.4323], ["Si", 0.3333, 0.0, 0.4323], ["Si", 0.1667, 0.1667, 0.4323], ["Si", 0.3333, 0.5, 0.4323], ["Si", 0.5, 0.8333, 0.4323], ["Si", 0.5, 0.3333, 0.4323], ["Si", 0.6667, 0.6667, 0.4323], ["Si", 0.8333, 0.0, 0.4323], ["Si", 0.6667, 0.1667, 0.4323], ["Si", 0.8333, 0.5, 0.4323], ["Si", 0.0, 0.8333, 0.4323], ["Si", 0.0, 0.3333, 0.4323], ["C", 1.0, 0.5, 0.4187], ["C", 0.1667, 0.8333, 0.4187], ["C", 0.0, 0.0, 0.4187], ["C", 0.1667, 0.3333, 0.4187], ["C", 0.3333, 0.6667, 0.4187], ["C", 0.3333, 0.1667, 0.4187], ["C", 0.5, 0.5, 0.4187], ["C", 0.6667, 0.8333, 0.4187], ["C", 0.5, 1.0, 0.4187], ["C", 0.6667, 0.3333, 0.4187], ["C", 0.8333, 0.6667, 0.4187], ["C", 0.8333, 0.1667, 0.4187], ["Si", 1.0, 0.5, 0.3775], ["Si", 0.1667, 0.8333, 0.3775], ["Si", 0.0, 0.0, 0.3775], ["Si", 0.1667, 0.3333, 0.3775], ["Si", 0.3333, 0.6667, 0.3775], ["Si", 0.3333, 0.1667, 0.3775], ["Si", 0.5, 0.5, 0.3775], ["Si", 0.6667, 0.8333, 0.3775], ["Si", 0.5, 1.0, 0.3775], ["Si", 0.6667, 0.3333, 0.3775], ["Si", 0.8333, 0.6667, 0.3775], ["Si", 0.8333, 0.1667, 0.3775], ["C", 0.1667, 0.6667, 0.3638], ["C", 0.3333, 0.0, 0.3638], ["C", 0.1667, 0.1667, 0.3638], ["C", 0.3333, 0.5, 0.3638], ["C", 0.5, 0.8333, 0.3638], ["C", 0.5, 0.3333, 0.3638], ["C", 0.6667, 0.6667, 0.3638], ["C", 0.8333, 0.0, 0.3638], ["C", 0.6667, 0.1667, 0.3638], ["C", 0.8333, 0.5, 0.3638], ["C", 0.0, 0.8333, 0.3638], ["C", 0.0, 0.3333, 0.3638], ["H", 0.1667, 0.6667, 0.3405], ["H", 0.3333, 0.0, 0.3405], ["H", 0.1667, 0.1667, 0.3405], ["H", 0.3333, 0.5, 0.3405], ["H", 0.5, 0.8333, 0.3405], ["H", 0.5, 0.3333, 0.3405], ["H", 0.6667, 0.6667, 0.3405], ["H", 0.8333, 0.0, 0.3405], ["H", 0.6667, 0.1667, 0.3405], ["H", 0.8333, 0.5, 0.3405], ["H", 0.0, 0.8333, 0.3405], ["H", 0.0, 0.3333, 0.3405], ["Si", 0.9957, 0.4987, 0.9999], ["Si", 0.1595, 0.8313, 0.0002], ["Si", 0.9939, 0.9984, 0.0003], ["Si", 0.1596, 0.3292, 0.0014], ["Si", 0.327, 0.6647, 0.0009], ["Si", 0.3277, 0.1649, 0.9988], ["Si", 0.4922, 0.4962, 0.9991], ["Si", 0.6611, 0.8299, 0.9995], ["Si", 0.495, 0.9992, 0.0006], ["Si", 0.6642, 0.3316, 0.999], ["Si", 0.8273, 0.6621, 0.0001], ["Si", 0.8288, 0.1646, 0.9999], ["C", 0.1624, 0.6661, 0.0135], ["C", 0.3282, 0.9987, 0.0134], ["C", 0.162, 0.1639, 0.0138], ["C", 0.3285, 0.4982, 0.0138], ["C", 0.4957, 0.8317, 0.0135], ["C", 0.4961, 0.3317, 0.0122], ["C", 0.6608, 0.6628, 0.0128], ["C", 0.8276, 0.9963, 0.0135], ["C", 0.6617, 0.1651, 0.0135], ["C", 0.8293, 0.4982, 0.0137], ["C", 0.9932, 0.8305, 0.0136], ["C", 0.9957, 0.3324, 0.0139], ["Si", 0.1659, 0.6665, 0.0548], ["Si", 0.3325, 1.0, 0.0546], ["Si", 0.1658, 0.1658, 0.0548], ["Si", 0.3327, 0.4997, 0.0549], ["Si", 0.4995, 0.8332, 0.0548], ["Si", 0.4994, 0.333, 0.0541], ["Si", 0.6657, 0.6657, 0.0545], ["Si", 0.8322, 0.999, 0.0546], ["Si", 0.6657, 0.1666, 0.0546], ["Si", 0.8325, 0.4995, 0.0547], ["Si", 0.9986, 0.8326, 0.0548], ["Si", 0.9991, 0.3332, 0.0548], ["C", 0.1667, 0.5, 0.0684], ["C", 0.3333, 0.8333, 0.0684], ["C", 0.1667, 1.0, 0.0684], ["C", 0.3333, 0.3333, 0.0684], ["C", 0.5, 0.6667, 0.0684], ["C", 0.5, 0.1667, 0.0684], ["C", 0.6667, 0.5, 0.0684], ["C", 0.8333, 0.8333, 0.0684], ["C", 0.6667, 1.0, 0.0684], ["C", 0.8333, 0.3333, 0.0684], ["C", 0.0, 0.6667, 0.0684], ["C", 0.0, 0.1667, 0.0684], ["Si", 0.1667, 0.5, 0.1097], ["Si", 0.3333, 0.8333, 0.1097], ["Si", 0.1667, 1.0, 0.1097], ["Si", 0.3333, 0.3333, 0.1097], ["Si", 0.5, 0.6667, 0.1097], ["Si", 0.5, 0.1667, 0.1097], ["Si", 0.6667, 0.5, 0.1097], ["Si", 0.8333, 0.8333, 0.1097], ["Si", 0.6667, 1.0, 0.1097], ["Si", 0.8333, 0.3333, 0.1097], ["Si", 0.0, 0.6667, 0.1097], ["Si", 0.0, 0.1667, 0.1097], ["C", 0.1667, 0.6667, 0.1234], ["C", 0.3333, 0.0, 0.1234], ["C", 0.1667, 0.1667, 0.1234], ["C", 0.3333, 0.5, 0.1234], ["C", 0.5, 0.8333, 0.1234], ["C", 0.5, 0.3333, 0.1234], ["C", 0.6667, 0.6667, 0.1234], ["C", 0.8333, 0.0, 0.1234], ["C", 0.6667, 0.1667, 0.1234], ["C", 0.8333, 0.5, 0.1234], ["C", 0.0, 0.8333, 0.1234], ["C", 0.0, 0.3333, 0.1234], ["Si", 0.1667, 0.6667, 0.1645], ["Si", 0.3333, 0.0, 0.1645], ["Si", 0.1667, 0.1667, 0.1645], ["Si", 0.3333, 0.5, 0.1645], ["Si", 0.5, 0.8333, 0.1645], ["Si", 0.5, 0.3333, 0.1645], ["Si", 0.6667, 0.6667, 0.1645], ["Si", 0.8333, 0.0, 0.1645], ["Si", 0.6667, 0.1667, 0.1645], ["Si", 0.8333, 0.5, 0.1645], ["Si", 0.0, 0.8333, 0.1645], ["Si", 0.0, 0.3333, 0.1645], ["C", 1.0, 0.5, 0.1781], ["C", 0.1667, 0.8333, 0.1781], ["C", 0.0, 0.0, 0.1781], ["C", 0.1667, 0.3333, 0.1781], ["C", 0.3333, 0.6667, 0.1781], ["C", 0.3333, 0.1667, 0.1781], ["C", 0.5, 0.5, 0.1781], ["C", 0.6667, 0.8333, 0.1781], ["C", 0.5, 1.0, 0.1781], ["C", 0.6667, 0.3333, 0.1781], ["C", 0.8333, 0.6667, 0.1781], ["C", 0.8333, 0.1667, 0.1781], ["Si", 1.0, 0.5, 0.2194], ["Si", 0.1667, 0.8333, 0.2194], ["Si", 0.0, 0.0, 0.2194], ["Si", 0.1667, 0.3333, 0.2194], ["Si", 0.3333, 0.6667, 0.2194], ["Si", 0.3333, 0.1667, 0.2194], ["Si", 0.5, 0.5, 0.2194], ["Si", 0.6667, 0.8333, 0.2194], ["Si", 0.5, 1.0, 0.2194], ["Si", 0.6667, 0.3333, 0.2194], ["Si", 0.8333, 0.6667, 0.2194], ["Si", 0.8333, 0.1667, 0.2194], ["C", 0.1667, 0.6667, 0.2331], ["C", 0.3333, 0.0, 0.2331], ["C", 0.1667, 0.1667, 0.2331], ["C", 0.3333, 0.5, 0.2331], ["C", 0.5, 0.8333, 0.2331], ["C", 0.5, 0.3333, 0.2331], ["C", 0.6667, 0.6667, 0.2331], ["C", 0.8333, 0.0, 0.2331], ["C", 0.6667, 0.1667, 0.2331], ["C", 0.8333, 0.5, 0.2331], ["C", 0.0, 0.8333, 0.2331], ["C", 0.0, 0.3333, 0.2331], ["H", 0.1667, 0.6667, 0.2564], ["H", 0.3333, 0.0, 0.2564], ["H", 0.1667, 0.1667, 0.2564], ["H", 0.3333, 0.5, 0.2564], ["H", 0.5, 0.8333, 0.2564], ["H", 0.5, 0.3333, 0.2564], ["H", 0.6667, 0.6667, 0.2564], ["H", 0.8333, 0.0, 0.2564], ["H", 0.6667, 0.1667, 0.2564], ["H", 0.8333, 0.5, 0.2564], ["H", 0.0, 0.8333, 0.2564], ["H", 0.0, 0.3333, 0.2564], ["O", 0.8442, 0.6576, 0.634], ["O", 0.0256, 0.3132, 0.6839], ["O", 0.1487, 0.8366, 0.9645], ["O", 0.5153, 0.3404, 0.6786], ["O", 0.8435, 0.484, 0.6803], ["O", 0.1853, 0.55, 0.9007], ["O", 0.4758, 0.6528, 0.9162], ["O", 0.8295, 0.1631, 0.9657], ["O", 0.3355, 0.8576, 0.9148], ["Mg", 0.1602, 0.3264, 0.8228], ["Hf", 0.3062, 0.489, 0.9391], ["O", 0.0088, 0.0075, 0.6321], ["Mg", 0.1812, 0.6246, 0.73], ["O", 0.0172, 0.7101, 0.858], ["O", 0.0109, 0.1607, 0.7969], ["Hf", 0.8356, 0.4679, 0.9361], ["O", 0.3175, 0.1586, 0.9633], ["Hf", 0.7692, 0.946, 0.8801], ["Mg", 0.8456, 0.3381, 0.6533], ["O", 0.4822, 0.988, 0.9643], ["O", 0.37, 0.6329, 0.7435], ["O", 0.3173, 0.7512, 0.8562], ["Hf", 0.163, 0.1191, 0.7769], ["Mg", 0.6856, 0.1649, 0.7548], ["Hf", 0.9919, 0.3159, 0.7687], ["O", 0.5505, 0.9663, 0.7443], ["O", 0.8382, 0.1757, 0.6323], ["O", 0.6677, 0.7856, 0.7418], ["O", 0.3157, 0.4849, 0.8453], ["Mg", 0.4598, 0.4504, 0.8263], ["O", 0.9848, 0.6683, 0.9129], ["Hf", 0.8201, 0.6554, 0.8781], ["O", 0.8561, 0.7615, 0.7969], ["Mg", 0.1589, 0.9943, 0.6549], ["Mg", 0.1686, 0.9449, 0.7189], ["O", 0.3124, 0.3024, 0.7993], ["O", 0.1662, 0.328, 0.9655], ["O", 0.0199, 0.5016, 0.6336], ["Mg", 0.2935, 0.9217, 0.7748], ["O", 0.1679, 0.9644, 0.8002], ["O", 0.7038, 0.5127, 0.9093], ["O", 0.1713, 0.6406, 0.6872], ["Hf", 0.036, 0.1658, 0.7108], ["O", 0.6442, 0.2972, 0.7323], ["O", 0.7106, 0.053, 0.8533], ["Mg", 0.4004, 0.8877, 0.709], ["O", 0.3627, 0.519, 0.6815], ["O", 0.3818, 0.8242, 0.7988], ["O", 0.4782, 0.4993, 0.9626], ["Mg", 0.4908, 0.154, 0.655], ["O", 0.5109, 0.5157, 0.6327], ["Hf", 0.0446, 0.3271, 0.8894], ["O", 0.8668, 0.8562, 0.8523], ["O", 0.3259, 0.6613, 0.9643], ["Mg", 0.2761, 0.6257, 0.8204], ["O", 0.2363, 0.8215, 0.7379], ["Mg", 0.158, 0.161, 0.9389], ["Mg", 0.8558, 0.806, 0.7569], ["Hf", 0.5216, 0.8032, 0.772], ["O", 0.3159, 0.1052, 0.7506], ["O", 0.1668, 0.8368, 0.6326], ["O", 0.0028, 0.2881, 0.8487], ["O", 0.5059, 0.6193, 0.7965], ["Mg", 0.8581, 0.7937, 0.6936], ["O", 0.0237, 0.9903, 0.7418], ["Mg", 0.6495, 0.6429, 0.9373], ["O", 0.678, 0.3414, 0.9634], ["O", 0.9926, 0.506, 0.9646], ["O", 0.6432, 0.8143, 0.9636], ["O", 0.805, 0.2473, 0.789], ["Hf", 0.6972, 0.7449, 0.8215], ["O", 0.1554, 0.9916, 0.9165], ["Hf", 0.8268, 0.4803, 0.7222], ["O", 0.6836, 0.8471, 0.6313], ["Mg", 0.853, 0.0202, 0.6494], ["O", 0.8237, 0.6595, 0.9632], ["O", 0.8131, 0.7968, 0.9086], ["O", 0.6452, 0.9647, 0.9113], ["Mg", 0.6774, 0.5013, 0.6562], ["O", 0.2185, 0.1763, 0.6935], ["Hf", 0.4371, 0.2405, 0.7164], ["O", 0.3389, 0.6572, 0.6326], ["Hf", 0.1725, 0.4908, 0.6627], ["O", 0.052, 0.8476, 0.6848], ["Hf", 0.1769, 0.726, 0.8885], ["O", 0.6556, 0.6574, 0.6817], ["O", 0.4607, 0.4293, 0.7368], ["Hf", 0.4928, 0.8381, 0.9383], ["O", 0.8792, 0.3424, 0.9096], ["Mg", 0.3162, 0.9972, 0.9421], ["O", 0.6717, 0.3279, 0.6332], ["O", 0.6762, 0.911, 0.8022], ["Hf", 0.5218, 0.7062, 0.6559], ["Hf", 0.9925, 0.8415, 0.9374], ["O", 0.3976, 0.0558, 0.6939], ["O", 0.9884, 0.4754, 0.7427], ["Mg", 0.7058, 0.9601, 0.7177], ["Mg", 0.8381, 0.1427, 0.8209], ["O", 0.8625, 0.986, 0.6908], ["Mg", 0.3455, 0.3331, 0.6577], ["O", 0.8578, 0.159, 0.7356], ["O", 0.9333, 0.1182, 0.9021], ["O", 0.9957, 0.9964, 0.9642], ["Mg", 0.3335, 0.453, 0.7688], ["O", 0.528, 0.816, 0.6921], ["O", 0.1518, 0.2874, 0.7467], ["O", 0.1652, 0.4692, 0.7921], ["O", 0.6618, 0.5626, 0.8452], ["O", 0.8306, 0.6606, 0.7285], ["Mg", 0.0302, 0.6842, 0.6598], ["Mg", 0.7947, 0.1467, 0.9272], ["Mg", 0.4005, 0.6288, 0.8756], ["O", 0.5079, 0.0068, 0.6335], ["O", 0.1919, 0.347, 0.6328], ["O", 0.5874, 0.7723, 0.858], ["Mg", 0.014, 0.8344, 0.8258], ["Hf", 0.5156, 0.61, 0.7167], ["O", 0.2189, 0.3269, 0.91], ["Mg", 0.5198, 0.8986, 0.8385], ["O", 0.3309, 0.1641, 0.6334]]}, "definitions": "The barrier for holes is the channel's valence edge less the insulator's, and that for electrons is the insulator's conduction edge less the channel's. By our own rule, the glass's valence edge passes over one filled level for every 20 anions, which in oxides usually puts it 0.2 to 0.7 eV under the highest, and with nitrogen can put it further. Its conduction edge passes over up to as many empty levels that are spread over fewer than ten atoms.", "notes_on_the_results": {"known_limit": "Against 12 measured cases on GaN and SiC, ten of this method's conduction edges were within about 0.8 eV, as often high as low. MgO's was about 3 eV too low, and that of an oxide of Al and Ti 1.5 eV too high. So a change in the barrier for electrons between insulators was no better than predicting none. "}, "run_times": ["r²SCAN and HSE06 on the channel's crystal (8 atoms): 8 s on 16 vCPUs (Intel Xeon).", "melt, quench and vibrations of the glass with PET-MAD, 6 runs (113 atoms): 3,678 to 3,972 s each on 4 vCPUs (AMD EPYC).", "r²SCAN relaxation of the glass in the DFT code, 6 runs (113 atoms): 161 to 482 s each on 16 vCPUs (AMD EPYC, Intel Xeon).", "levels of the glass in the DFT code, once with HSE06 and twice with dielectric-dependent PBE0, 6 runs (113 atoms): 420 to 601 s each on 16 vCPUs (AMD EPYC).", "melt and quench of the insulator on the channel with PET-MAD, 10 runs (288 atoms): 984 to 3,039 s each on 16 vCPUs (AMD EPYC).", "r²SCAN relaxation of the stack in the DFT code, 10 runs (384 atoms): 205 to 358 s each on 16 vCPUs (AMD EPYC, Intel Xeon)."]}